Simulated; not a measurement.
{"material": "amorphous Ga₀.₆Ti₀.₄O₁.₇ on 4H-SiC", "family": "amorphous insulators on GaN and silicon carbide", "design": {"channel": "4H-SiC", "host": "Ga", "guest": "Ti", "share": 0.4, "nitrogen": 0}, "what": "one periodic stack of partly crystallised Ga₀.₆Ti₀.₄O₁.₇ and 4H-SiC(0001), with two interfaces", "formula": "Ga24Ti16C120H24O80Si120", "method": "Quenched from the melt with the learned potential PET-MAD, and partly relaxed in r²SCAN with the channel's inner planes held. The barriers use this stack's line-up, HSE06 edges for the channel, and dielectric-dependent PBE0 edges for the vibrating glass. The channel is two mirrored halves, whose backs are capped with hydrogen and face each other across a gap.", "check_against_measurements": {"summary": "Barriers for holes were compared with 18 photoemission values from three groups, mostly of simple oxides on GaN. A change of insulator within one group's values was 0.63 eV off, against 1.03 eV for predicting no change, but among the metal oxides alone it was hardly better than predicting no change. Barriers for electrons failed the same check (1.6 eV off, no better than no change), and oxynitrides, the interface's own dipole and the other properties are unchecked.", "properties": {"barrier for holes": {"bar": "missed, with an error in a change of 0.63 eV, where 0.5 was allowed and predicting no change gives 1.03", "least_change_taken_as_resolved": "0.65 eV"}}, "failed": {"barrier for electrons": "an error in a change of 1.63 eV, against a bar of 0.50 and 1.60 for predicting no change"}}, "known_limit": "Against 12 measured cases on GaN and SiC, ten of this method's conduction edges were within about 0.8 eV, as often high as low. MgO's was about 3 eV too low, and that of an oxide of Al and Ti 1.5 eV too high. So a change in the barrier for electrons between insulators was no better than predicting none.", "caveats": ["By our own rule, a cell is partly crystallised if its cations' strongest Bragg peak is over half a perfect crystal's. Glassy ones have 0.15 to 0.4 of it, and some lie between.", "The hybrid's gaps of these glasses can miss those of real films by about 2 eV either way. Silica's is 9.9 eV against a measured 8.9 (Afanas'ev and Stesmans, 2000), and MgO's barriers on GaN are 2.3 eV for holes and 0.1 for electrons, against a measured 1.2 and 2.8 (Supardan and colleagues, 2019)."], "quench_ps": 13.8, "partly_crystallised": true, "strongest_bragg_peak_of_the_cations": 0.568, "barriers_ev": {"electrons": 0.116, "holes": 2.314}, "r2scan_gap_at_one_k_point_ev": 2.005, "largest_force_left_ev_angstrom": 0.11, "structure_from_learned_potential": {"lattice_angstrom": [[9.228, 5.328, 0.0], [-9.228, 5.328, 0.0], [0.0, 0.0, 45.065]], "sites_fractional": [["Si", 0.999, 0.4964, 0.6095], ["Si", 0.1625, 0.8308, 0.6075], ["Si", 0.9995, 0.0002, 0.6082], ["Si", 0.1682, 0.3331, 0.6072], ["Si", 0.33, 0.6644, 0.608], ["Si", 0.3309, 0.1645, 0.6088], ["Si", 0.4982, 0.5004, 0.6081], ["Si", 0.6626, 0.8314, 0.6082], ["Si", 0.4962, 0.9984, 0.6084], ["Si", 0.6633, 0.3318, 0.6094], ["Si", 0.8311, 0.6679, 0.6083], ["Si", 0.8299, 0.1657, 0.6082], ["C", 0.1636, 0.6642, 0.5946], ["C", 0.3303, 0.9984, 0.5944], ["C", 0.1659, 0.1658, 0.594], ["C", 0.3328, 0.5007, 0.5938], ["C", 0.4968, 0.8321, 0.5944], ["C", 0.4973, 0.3325, 0.5949], ["C", 0.6647, 0.6658, 0.5941], ["C", 0.8309, 0.9982, 0.5949], ["C", 0.6627, 0.1653, 0.5944], ["C", 0.8328, 0.4995, 0.5957], ["C", 0.9977, 0.8328, 0.594], ["C", 0.9994, 0.3322, 0.5944], ["Si", 0.1659, 0.6659, 0.5524], ["Si", 0.3329, 0.9999, 0.5524], ["Si", 0.1666, 0.1664, 0.5523], ["Si", 0.3334, 0.5003, 0.5521], ["Si", 0.4994, 0.8332, 0.5524], ["Si", 0.4994, 0.3331, 0.5527], ["Si", 0.6664, 0.6665, 0.5523], ["Si", 0.8329, 0.9996, 0.5526], ["Si", 0.6657, 0.1664, 0.5526], ["Si", 0.8334, 0.4998, 0.553], ["Si", 0.9995, 0.8333, 0.5522], ["Si", 0.9998, 0.3334, 0.5525], ["C", 0.1667, 0.5, 0.5384], ["C", 0.3333, 0.8333, 0.5384], ["C", 0.1667, 1.0, 0.5384], ["C", 0.3333, 0.3333, 0.5384], ["C", 0.5, 0.6667, 0.5384], ["C", 0.5, 0.1667, 0.5384], ["C", 0.6667, 0.5, 0.5384], ["C", 0.8333, 0.8333, 0.5384], ["C", 0.6667, 1.0, 0.5384], ["C", 0.8333, 0.3333, 0.5384], ["C", 0.0, 0.6667, 0.5384], ["C", 0.0, 0.1667, 0.5384], ["Si", 0.1667, 0.5, 0.4964], ["Si", 0.3333, 0.8333, 0.4964], ["Si", 0.1667, 1.0, 0.4964], ["Si", 0.3333, 0.3333, 0.4964], ["Si", 0.5, 0.6667, 0.4964], ["Si", 0.5, 0.1667, 0.4964], ["Si", 0.6667, 0.5, 0.4964], ["Si", 0.8333, 0.8333, 0.4964], ["Si", 0.6667, 1.0, 0.4964], ["Si", 0.8333, 0.3333, 0.4964], ["Si", 0.0, 0.6667, 0.4964], ["Si", 0.0, 0.1667, 0.4964], ["C", 0.1667, 0.6667, 0.4824], ["C", 0.3333, 0.0, 0.4824], ["C", 0.1667, 0.1667, 0.4824], ["C", 0.3333, 0.5, 0.4824], ["C", 0.5, 0.8333, 0.4824], ["C", 0.5, 0.3333, 0.4824], ["C", 0.6667, 0.6667, 0.4824], ["C", 0.8333, 0.0, 0.4824], ["C", 0.6667, 0.1667, 0.4824], ["C", 0.8333, 0.5, 0.4824], ["C", 0.0, 0.8333, 0.4824], ["C", 0.0, 0.3333, 0.4824], ["Si", 0.1667, 0.6667, 0.4405], ["Si", 0.3333, 0.0, 0.4405], ["Si", 0.1667, 0.1667, 0.4405], ["Si", 0.3333, 0.5, 0.4405], ["Si", 0.5, 0.8333, 0.4405], ["Si", 0.5, 0.3333, 0.4405], ["Si", 0.6667, 0.6667, 0.4405], ["Si", 0.8333, 0.0, 0.4405], ["Si", 0.6667, 0.1667, 0.4405], ["Si", 0.8333, 0.5, 0.4405], ["Si", 0.0, 0.8333, 0.4405], ["Si", 0.0, 0.3333, 0.4405], ["C", 1.0, 0.5, 0.4266], ["C", 0.1667, 0.8333, 0.4266], ["C", 0.0, 0.0, 0.4266], ["C", 0.1667, 0.3333, 0.4266], ["C", 0.3333, 0.6667, 0.4266], ["C", 0.3333, 0.1667, 0.4266], ["C", 0.5, 0.5, 0.4266], ["C", 0.6667, 0.8333, 0.4266], ["C", 0.5, 1.0, 0.4266], ["C", 0.6667, 0.3333, 0.4266], ["C", 0.8333, 0.6667, 0.4266], ["C", 0.8333, 0.1667, 0.4266], ["Si", 1.0, 0.5, 0.3846], ["Si", 0.1667, 0.8333, 0.3846], ["Si", 0.0, 0.0, 0.3846], ["Si", 0.1667, 0.3333, 0.3846], ["Si", 0.3333, 0.6667, 0.3846], ["Si", 0.3333, 0.1667, 0.3846], ["Si", 0.5, 0.5, 0.3846], ["Si", 0.6667, 0.8333, 0.3846], ["Si", 0.5, 1.0, 0.3846], ["Si", 0.6667, 0.3333, 0.3846], ["Si", 0.8333, 0.6667, 0.3846], ["Si", 0.8333, 0.1667, 0.3846], ["C", 0.1667, 0.6667, 0.3706], ["C", 0.3333, 0.0, 0.3706], ["C", 0.1667, 0.1667, 0.3706], ["C", 0.3333, 0.5, 0.3706], ["C", 0.5, 0.8333, 0.3706], ["C", 0.5, 0.3333, 0.3706], ["C", 0.6667, 0.6667, 0.3706], ["C", 0.8333, 0.0, 0.3706], ["C", 0.6667, 0.1667, 0.3706], ["C", 0.8333, 0.5, 0.3706], ["C", 0.0, 0.8333, 0.3706], ["C", 0.0, 0.3333, 0.3706], ["H", 0.1667, 0.6667, 0.3469], ["H", 0.3333, 0.0, 0.3469], ["H", 0.1667, 0.1667, 0.3469], ["H", 0.3333, 0.5, 0.3469], ["H", 0.5, 0.8333, 0.3469], ["H", 0.5, 0.3333, 0.3469], ["H", 0.6667, 0.6667, 0.3469], ["H", 0.8333, 0.0, 0.3469], ["H", 0.6667, 0.1667, 0.3469], ["H", 0.8333, 0.5, 0.3469], ["H", 0.0, 0.8333, 0.3469], ["H", 0.0, 0.3333, 0.3469], ["Si", 0.0021, 0.5015, 0.9992], ["Si", 0.1696, 0.8376, 0.0002], ["Si", 0.0012, 0.0002, 0.0006], ["Si", 0.1688, 0.3356, 0.9989], ["Si", 0.3364, 0.6683, 0.0], ["Si", 0.3319, 0.1672, 0.9993], ["Si", 0.4998, 0.5033, 0.0007], ["Si", 0.6674, 0.8352, 0.0007], ["Si", 0.5072, 0.0044, 0.9986], ["Si", 0.6701, 0.3373, 0.9995], ["Si", 0.8319, 0.6681, 0.9998], ["Si", 0.835, 0.171, 0.9996], ["C", 0.1685, 0.6687, 0.0129], ["C", 0.3384, 0.0036, 0.0131], ["C", 0.167, 0.1685, 0.0139], ["C", 0.3332, 0.5011, 0.0144], ["C", 0.5014, 0.8356, 0.0138], ["C", 0.5006, 0.3346, 0.0129], ["C", 0.6667, 0.6689, 0.0146], ["C", 0.8345, 0.0027, 0.0135], ["C", 0.6694, 0.1709, 0.014], ["C", 0.8362, 0.503, 0.0135], ["C", 0.0005, 0.8333, 0.0143], ["C", 0.0025, 0.3356, 0.0134], ["Si", 0.1667, 0.6668, 0.0554], ["Si", 0.3347, 0.0009, 0.0554], ["Si", 0.1668, 0.1672, 0.0557], ["Si", 0.3332, 0.5001, 0.0559], ["Si", 0.5001, 0.8337, 0.0557], ["Si", 0.5, 0.3332, 0.0554], ["Si", 0.6666, 0.6671, 0.0561], ["Si", 0.8335, 0.0006, 0.0557], ["Si", 0.667, 0.1675, 0.0557], ["Si", 0.834, 0.5005, 0.0556], ["Si", 1.0, 0.8331, 0.0559], ["Si", 0.0004, 0.3337, 0.0555], ["C", 0.1667, 0.5, 0.0697], ["C", 0.3333, 0.8333, 0.0697], ["C", 0.1667, 1.0, 0.0697], ["C", 0.3333, 0.3333, 0.0697], ["C", 0.5, 0.6667, 0.0697], ["C", 0.5, 0.1667, 0.0697], ["C", 0.6667, 0.5, 0.0697], ["C", 0.8333, 0.8333, 0.0697], ["C", 0.6667, 1.0, 0.0697], ["C", 0.8333, 0.3333, 0.0697], ["C", 0.0, 0.6667, 0.0697], ["C", 0.0, 0.1667, 0.0697], ["Si", 0.1667, 0.5, 0.1117], ["Si", 0.3333, 0.8333, 0.1117], ["Si", 0.1667, 1.0, 0.1117], ["Si", 0.3333, 0.3333, 0.1117], ["Si", 0.5, 0.6667, 0.1117], ["Si", 0.5, 0.1667, 0.1117], ["Si", 0.6667, 0.5, 0.1117], ["Si", 0.8333, 0.8333, 0.1117], ["Si", 0.6667, 1.0, 0.1117], ["Si", 0.8333, 0.3333, 0.1117], ["Si", 0.0, 0.6667, 0.1117], ["Si", 0.0, 0.1667, 0.1117], ["C", 0.1667, 0.6667, 0.1257], ["C", 0.3333, 0.0, 0.1257], ["C", 0.1667, 0.1667, 0.1257], ["C", 0.3333, 0.5, 0.1257], ["C", 0.5, 0.8333, 0.1257], ["C", 0.5, 0.3333, 0.1257], ["C", 0.6667, 0.6667, 0.1257], ["C", 0.8333, 0.0, 0.1257], ["C", 0.6667, 0.1667, 0.1257], ["C", 0.8333, 0.5, 0.1257], ["C", 0.0, 0.8333, 0.1257], ["C", 0.0, 0.3333, 0.1257], ["Si", 0.1667, 0.6667, 0.1676], ["Si", 0.3333, 0.0, 0.1676], ["Si", 0.1667, 0.1667, 0.1676], ["Si", 0.3333, 0.5, 0.1676], ["Si", 0.5, 0.8333, 0.1676], ["Si", 0.5, 0.3333, 0.1676], ["Si", 0.6667, 0.6667, 0.1676], ["Si", 0.8333, 0.0, 0.1676], ["Si", 0.6667, 0.1667, 0.1676], ["Si", 0.8333, 0.5, 0.1676], ["Si", 0.0, 0.8333, 0.1676], ["Si", 0.0, 0.3333, 0.1676], ["C", 1.0, 0.5, 0.1815], ["C", 0.1667, 0.8333, 0.1815], ["C", 0.0, 0.0, 0.1815], ["C", 0.1667, 0.3333, 0.1815], ["C", 0.3333, 0.6667, 0.1815], ["C", 0.3333, 0.1667, 0.1815], ["C", 0.5, 0.5, 0.1815], ["C", 0.6667, 0.8333, 0.1815], ["C", 0.5, 1.0, 0.1815], ["C", 0.6667, 0.3333, 0.1815], ["C", 0.8333, 0.6667, 0.1815], ["C", 0.8333, 0.1667, 0.1815], ["Si", 1.0, 0.5, 0.2235], ["Si", 0.1667, 0.8333, 0.2235], ["Si", 0.0, 0.0, 0.2235], ["Si", 0.1667, 0.3333, 0.2235], ["Si", 0.3333, 0.6667, 0.2235], ["Si", 0.3333, 0.1667, 0.2235], ["Si", 0.5, 0.5, 0.2235], ["Si", 0.6667, 0.8333, 0.2235], ["Si", 0.5, 1.0, 0.2235], ["Si", 0.6667, 0.3333, 0.2235], ["Si", 0.8333, 0.6667, 0.2235], ["Si", 0.8333, 0.1667, 0.2235], ["C", 0.1667, 0.6667, 0.2375], ["C", 0.3333, 0.0, 0.2375], ["C", 0.1667, 0.1667, 0.2375], ["C", 0.3333, 0.5, 0.2375], ["C", 0.5, 0.8333, 0.2375], ["C", 0.5, 0.3333, 0.2375], ["C", 0.6667, 0.6667, 0.2375], ["C", 0.8333, 0.0, 0.2375], ["C", 0.6667, 0.1667, 0.2375], ["C", 0.8333, 0.5, 0.2375], ["C", 0.0, 0.8333, 0.2375], ["C", 0.0, 0.3333, 0.2375], ["H", 0.1667, 0.6667, 0.2612], ["H", 0.3333, 0.0, 0.2612], ["H", 0.1667, 0.1667, 0.2612], ["H", 0.3333, 0.5, 0.2612], ["H", 0.5, 0.8333, 0.2612], ["H", 0.5, 0.3333, 0.2612], ["H", 0.6667, 0.6667, 0.2612], ["H", 0.8333, 0.0, 0.2612], ["H", 0.6667, 0.1667, 0.2612], ["H", 0.8333, 0.5, 0.2612], ["H", 0.0, 0.8333, 0.2612], ["H", 0.0, 0.3333, 0.2612], ["O", 0.8285, 0.6867, 0.6447], ["O", 0.8103, 0.3336, 0.6982], ["O", 0.1706, 0.1508, 0.9142], ["O", 0.3184, 0.7763, 0.8004], ["O", 0.8285, 0.1765, 0.9632], ["O", 0.819, 0.0768, 0.8029], ["Ga", 0.6606, 0.6597, 0.6693], ["O", 0.7836, 0.4695, 0.9137], ["O", 0.2472, 0.9842, 0.8309], ["O", 0.0002, 0.9853, 0.9644], ["Ga", 0.7166, 0.9093, 0.8276], ["O", 0.7158, 0.1803, 0.914], ["Ga", 0.3036, 0.3268, 0.9349], ["O", 0.1731, 0.2204, 0.7537], ["O", 0.9674, 0.2739, 0.7468], ["Ga", 0.3786, 0.9778, 0.805], ["Ga", 0.1559, 0.1737, 0.6705], ["O", 0.6436, 0.8189, 0.6446], ["Ga", 0.999, 0.4799, 0.8683], ["Ti", 0.0193, 0.8861, 0.822], ["Ti", 0.1579, 0.9892, 0.9403], ["O", 0.6345, 0.9607, 0.6977], ["O", 0.4934, 0.6659, 0.6888], ["O", 0.1629, 0.004, 0.688], ["O", 0.3214, 0.5073, 0.9182], ["O", 0.0111, 0.4905, 0.6465], ["O", 0.1873, 0.3369, 0.6435], ["O", 0.4672, 0.0827, 0.876], ["O", 0.8299, 0.9764, 0.7488], ["Ga", 0.173, 0.047, 0.7604], ["O", 0.5049, 0.8151, 0.7521], ["O", 0.0057, 0.4938, 0.9624], ["O", 0.3241, 0.154, 0.6454], ["O", 0.2221, 0.701, 0.914], ["O", 0.351, 0.0585, 0.7668], ["O", 0.1744, 0.5046, 0.8526], ["Ti", 0.6853, 0.0286, 0.9357], ["Ga", 0.8965, 0.1971, 0.8359], ["Ga", 0.0489, 0.7948, 0.8881], ["O", 0.0433, 0.8849, 0.741], ["O", 0.307, 0.1595, 0.9629], ["O", 0.632, 0.4994, 0.6962], ["Ga", 0.6426, 0.3342, 0.6843], ["O", 0.1762, 0.8598, 0.9642], ["Ti", 0.0036, 0.6919, 0.7593], ["O", 0.357, 0.795, 0.8616], ["O", 0.0946, 0.2889, 0.806], ["O", 0.1657, 0.511, 0.6947], ["Ga", 0.8288, 0.328, 0.74], ["Ga", 0.3425, 0.0158, 0.6713], ["O", 0.0213, 0.7509, 0.7979], ["Ga", 0.5006, 0.1534, 0.7401], ["Ti", 0.284, 0.4036, 0.78], ["Ti", 0.3791, 0.8734, 0.8964], ["O", 0.1824, 0.7472, 0.7461], ["O", 0.4579, 0.447, 0.7619], ["Ga", 0.817, 0.8217, 0.9394], ["Ga", 0.9962, 0.0707, 0.8924], ["O", 0.8308, 0.8092, 0.6918], ["O", 0.2864, 0.3391, 0.6967], ["Ga", 0.2014, 0.3452, 0.8434], ["Ti", 0.2892, 0.0892, 0.8666], ["O", 0.9163, 0.5019, 0.7582], ["Ga", 0.3136, 0.7091, 0.7604], ["Ti", 0.351, 0.6744, 0.831], ["Ti", 0.6407, 0.4886, 0.9341], ["Ti", 0.1734, 0.538, 0.9326], ["Ga", 0.3347, 0.4939, 0.6704], ["O", 0.5378, 0.7575, 0.8266], ["O", 0.5356, 0.0112, 0.9629], ["O", 0.8385, 0.8373, 0.8301], ["O", 0.7781, 0.6632, 0.7502], ["O", 0.1756, 0.3442, 0.9626], ["O", 0.3227, 0.6565, 0.6451], ["O", 0.1516, 0.8212, 0.6443], ["O", 0.651, 0.6639, 0.9199], ["O", 0.0103, 0.207, 0.6903], ["O", 0.8262, 0.1693, 0.6436], ["Ga", 0.9744, 0.1453, 0.7761], ["O", 0.3068, 0.2554, 0.8557], ["O", 0.8116, 0.6653, 0.964], ["O", 0.3292, 0.8321, 0.6873], ["O", 0.8336, 0.9878, 0.9168], ["O", 0.6609, 0.3322, 0.6449], ["O", 0.9817, 0.8434, 0.9201], ["O", 0.021, 0.6932, 0.6914], ["O", 0.4795, 0.1576, 0.6991], ["O", 0.637, 0.3478, 0.7436], ["O", 0.0583, 0.0249, 0.7937], ["O", 0.4984, 0.5129, 0.6447], ["Ti", 0.833, 0.3568, 0.9334], ["O", 0.6601, 0.1319, 0.7487], ["Ga", 0.9287, 0.3045, 0.6711], ["Ti", 0.6137, 0.501, 0.7387], ["O", 0.685, 0.3548, 0.9631], ["O", 0.0013, 0.6506, 0.864], ["O", 0.4777, 0.3571, 0.9185], ["O", 0.3397, 0.6633, 0.9636], ["O", 0.2451, 0.5129, 0.7565], ["Ga", 0.1314, 0.3343, 0.7207], ["Ga", 0.6315, 0.1445, 0.8523], ["Ga", 0.491, 0.6728, 0.9363], ["O", 0.0279, 0.2088, 0.8642], ["O", 0.3475, 0.4942, 0.816], ["O", 0.0147, 0.0028, 0.6445], ["O", 0.2404, 0.9443, 0.903], ["O", 0.4966, 0.5072, 0.9644], ["O", 0.6689, 0.8386, 0.9637], ["Ga", 0.8606, 0.8413, 0.7317], ["O", 0.7275, 0.0382, 0.8568], ["O", 0.5579, 0.1097, 0.8149], ["Ti", 0.1554, 0.6567, 0.6757], ["O", 0.5225, 0.854, 0.916], ["Ti", 0.6582, 0.9665, 0.7376], ["Ti", 0.0029, 0.838, 0.6723], ["Ti", 0.5031, 0.8343, 0.6726], ["O", 0.8347, 0.3222, 0.8495], ["O", 0.48, 0.9841, 0.645], ["O", 0.0054, 0.4195, 0.9087], ["O", 0.0635, 0.9631, 0.8666]]}, "structure_after_r2scan": {"lattice_angstrom": [[9.228, 5.328, 0.0], [-9.228, 5.328, 0.0], [0.0, 0.0, 45.065]], "sites_fractional": [["Si", 0.9997, 0.4955, 0.6093], ["Si", 0.1629, 0.8295, 0.6074], ["Si", 0.0001, 0.9992, 0.6082], ["Si", 0.1687, 0.3321, 0.6071], ["Si", 0.3307, 0.6637, 0.6079], ["Si", 0.3315, 0.1635, 0.6087], ["Si", 0.4987, 0.4994, 0.608], ["Si", 0.6632, 0.8309, 0.6081], ["Si", 0.497, 0.9975, 0.6084], ["Si", 0.6641, 0.3309, 0.6094], ["Si", 0.8314, 0.6672, 0.608], ["Si", 0.8311, 0.1655, 0.6084], ["C", 0.1643, 0.6635, 0.5946], ["C", 0.331, 0.9975, 0.5944], ["C", 0.1664, 0.1649, 0.594], ["C", 0.3332, 0.4998, 0.5938], ["C", 0.4974, 0.8315, 0.5944], ["C", 0.498, 0.3317, 0.595], ["C", 0.665, 0.6652, 0.594], ["C", 0.8316, 0.9979, 0.595], ["C", 0.6637, 0.1647, 0.5946], ["C", 0.8332, 0.4989, 0.5958], ["C", 0.9982, 0.832, 0.5939], ["C", 0.0001, 0.3314, 0.5944], ["Si", 0.166, 0.6657, 0.5524], ["Si", 0.333, 0.9998, 0.5524], ["Si", 0.1666, 0.1662, 0.5523], ["Si", 0.3335, 0.5001, 0.5521], ["Si", 0.4995, 0.8331, 0.5524], ["Si", 0.4995, 0.3328, 0.5527], ["Si", 0.6664, 0.6664, 0.5523], ["Si", 0.833, 0.9995, 0.5527], ["Si", 0.6658, 0.1662, 0.5527], ["Si", 0.8335, 0.4997, 0.553], ["Si", 0.9996, 0.8331, 0.5522], ["Si", 0.9999, 0.3331, 0.5525], ["C", 0.1667, 0.5, 0.5384], ["C", 0.3333, 0.8333, 0.5384], ["C", 0.1667, 1.0, 0.5384], ["C", 0.3333, 0.3333, 0.5384], ["C", 0.5, 0.6667, 0.5384], ["C", 0.5, 0.1667, 0.5384], ["C", 0.6667, 0.5, 0.5384], ["C", 0.8333, 0.8333, 0.5384], ["C", 0.6667, 1.0, 0.5384], ["C", 0.8333, 0.3333, 0.5384], ["C", 0.0, 0.6667, 0.5384], ["C", 0.0, 0.1667, 0.5384], ["Si", 0.1667, 0.5, 0.4964], ["Si", 0.3333, 0.8333, 0.4964], ["Si", 0.1667, 1.0, 0.4964], ["Si", 0.3333, 0.3333, 0.4964], ["Si", 0.5, 0.6667, 0.4964], ["Si", 0.5, 0.1667, 0.4964], ["Si", 0.6667, 0.5, 0.4964], ["Si", 0.8333, 0.8333, 0.4964], ["Si", 0.6667, 1.0, 0.4964], ["Si", 0.8333, 0.3333, 0.4964], ["Si", 0.0, 0.6667, 0.4964], ["Si", 0.0, 0.1667, 0.4964], ["C", 0.1667, 0.6667, 0.4824], ["C", 0.3333, 0.0, 0.4824], ["C", 0.1667, 0.1667, 0.4824], ["C", 0.3333, 0.5, 0.4824], ["C", 0.5, 0.8333, 0.4824], ["C", 0.5, 0.3333, 0.4824], ["C", 0.6667, 0.6667, 0.4824], ["C", 0.8333, 0.0, 0.4824], ["C", 0.6667, 0.1667, 0.4824], ["C", 0.8333, 0.5, 0.4824], ["C", 0.0, 0.8333, 0.4824], ["C", 0.0, 0.3333, 0.4824], ["Si", 0.1667, 0.6667, 0.4405], ["Si", 0.3333, 0.0, 0.4405], ["Si", 0.1667, 0.1667, 0.4405], ["Si", 0.3333, 0.5, 0.4405], ["Si", 0.5, 0.8333, 0.4405], ["Si", 0.5, 0.3333, 0.4405], ["Si", 0.6667, 0.6667, 0.4405], ["Si", 0.8333, 0.0, 0.4405], ["Si", 0.6667, 0.1667, 0.4405], ["Si", 0.8333, 0.5, 0.4405], ["Si", 0.0, 0.8333, 0.4405], ["Si", 0.0, 0.3333, 0.4405], ["C", 1.0, 0.5, 0.4266], ["C", 0.1667, 0.8333, 0.4266], ["C", 0.0, 0.0, 0.4266], ["C", 0.1667, 0.3333, 0.4266], ["C", 0.3333, 0.6667, 0.4266], ["C", 0.3333, 0.1667, 0.4266], ["C", 0.5, 0.5, 0.4266], ["C", 0.6667, 0.8333, 0.4266], ["C", 0.5, 1.0, 0.4266], ["C", 0.6667, 0.3333, 0.4266], ["C", 0.8333, 0.6667, 0.4266], ["C", 0.8333, 0.1667, 0.4266], ["Si", 1.0, 0.5, 0.3846], ["Si", 0.1667, 0.8333, 0.3846], ["Si", 0.0, 0.0, 0.3846], ["Si", 0.1667, 0.3333, 0.3846], ["Si", 0.3333, 0.6667, 0.3846], ["Si", 0.3333, 0.1667, 0.3846], ["Si", 0.5, 0.5, 0.3846], ["Si", 0.6667, 0.8333, 0.3846], ["Si", 0.5, 1.0, 0.3846], ["Si", 0.6667, 0.3333, 0.3846], ["Si", 0.8333, 0.6667, 0.3846], ["Si", 0.8333, 0.1667, 0.3846], ["C", 0.1667, 0.6667, 0.3706], ["C", 0.3333, 0.0, 0.3706], ["C", 0.1667, 0.1667, 0.3706], ["C", 0.3333, 0.5, 0.3706], ["C", 0.5, 0.8333, 0.3706], ["C", 0.5, 0.3333, 0.3706], ["C", 0.6667, 0.6667, 0.3706], ["C", 0.8333, 0.0, 0.3706], ["C", 0.6667, 0.1667, 0.3706], ["C", 0.8333, 0.5, 0.3706], ["C", 0.0, 0.8333, 0.3706], ["C", 0.0, 0.3333, 0.3706], ["H", 0.1667, 0.6667, 0.3469], ["H", 0.3333, 0.0, 0.3469], ["H", 0.1667, 0.1667, 0.3469], ["H", 0.3333, 0.5, 0.3469], ["H", 0.5, 0.8333, 0.3469], ["H", 0.5, 0.3333, 0.3469], ["H", 0.6667, 0.6667, 0.3469], ["H", 0.8333, 0.0, 0.3469], ["H", 0.6667, 0.1667, 0.3469], ["H", 0.8333, 0.5, 0.3469], ["H", 0.0, 0.8333, 0.3469], ["H", 0.0, 0.3333, 0.3469], ["Si", 0.0013, 0.5, 0.9994], ["Si", 0.169, 0.8362, 0.0003], ["Si", 0.0008, 0.999, 0.0007], ["Si", 0.1682, 0.3348, 0.999], ["Si", 0.3358, 0.6671, 0.0001], ["Si", 0.3312, 0.1662, 0.9995], ["Si", 0.4995, 0.5025, 0.0007], ["Si", 0.6668, 0.834, 0.0009], ["Si", 0.5065, 0.003, 0.9988], ["Si", 0.6696, 0.3364, 0.9997], ["Si", 0.8312, 0.6669, 0.9999], ["Si", 0.8345, 0.1699, 0.9998], ["C", 0.1679, 0.6676, 0.0128], ["C", 0.3378, 0.0026, 0.0131], ["C", 0.1665, 0.1676, 0.0137], ["C", 0.3329, 0.5002, 0.0143], ["C", 0.5008, 0.8344, 0.0138], ["C", 0.5001, 0.3336, 0.0127], ["C", 0.6664, 0.668, 0.0146], ["C", 0.8344, 0.0019, 0.0134], ["C", 0.6688, 0.17, 0.0139], ["C", 0.8358, 0.5021, 0.0135], ["C", 0.0001, 0.8323, 0.0142], ["C", 0.0018, 0.3345, 0.0134], ["Si", 0.1666, 0.6666, 0.0555], ["Si", 0.3346, 0.0007, 0.0554], ["Si", 0.1665, 0.167, 0.0557], ["Si", 0.3331, 0.4998, 0.0559], ["Si", 0.4999, 0.8333, 0.0557], ["Si", 0.4998, 0.3329, 0.0554], ["Si", 0.6664, 0.6669, 0.0561], ["Si", 0.8335, 0.0004, 0.0557], ["Si", 0.6669, 0.1673, 0.0557], ["Si", 0.834, 0.5004, 0.0556], ["Si", 0.9998, 0.8327, 0.0559], ["Si", 0.0003, 0.3333, 0.0555], ["C", 0.1667, 0.5, 0.0697], ["C", 0.3333, 0.8333, 0.0697], ["C", 0.1667, 1.0, 0.0697], ["C", 0.3333, 0.3333, 0.0697], ["C", 0.5, 0.6667, 0.0697], ["C", 0.5, 0.1667, 0.0697], ["C", 0.6667, 0.5, 0.0697], ["C", 0.8333, 0.8333, 0.0697], ["C", 0.6667, 1.0, 0.0697], ["C", 0.8333, 0.3333, 0.0697], ["C", 0.0, 0.6667, 0.0697], ["C", 0.0, 0.1667, 0.0697], ["Si", 0.1667, 0.5, 0.1117], ["Si", 0.3333, 0.8333, 0.1117], ["Si", 0.1667, 1.0, 0.1117], ["Si", 0.3333, 0.3333, 0.1117], ["Si", 0.5, 0.6667, 0.1117], ["Si", 0.5, 0.1667, 0.1117], ["Si", 0.6667, 0.5, 0.1117], ["Si", 0.8333, 0.8333, 0.1117], ["Si", 0.6667, 1.0, 0.1117], ["Si", 0.8333, 0.3333, 0.1117], ["Si", 0.0, 0.6667, 0.1117], ["Si", 0.0, 0.1667, 0.1117], ["C", 0.1667, 0.6667, 0.1257], ["C", 0.3333, 0.0, 0.1257], ["C", 0.1667, 0.1667, 0.1257], ["C", 0.3333, 0.5, 0.1257], ["C", 0.5, 0.8333, 0.1257], ["C", 0.5, 0.3333, 0.1257], ["C", 0.6667, 0.6667, 0.1257], ["C", 0.8333, 0.0, 0.1257], ["C", 0.6667, 0.1667, 0.1257], ["C", 0.8333, 0.5, 0.1257], ["C", 0.0, 0.8333, 0.1257], ["C", 0.0, 0.3333, 0.1257], ["Si", 0.1667, 0.6667, 0.1676], ["Si", 0.3333, 0.0, 0.1676], ["Si", 0.1667, 0.1667, 0.1676], ["Si", 0.3333, 0.5, 0.1676], ["Si", 0.5, 0.8333, 0.1676], ["Si", 0.5, 0.3333, 0.1676], ["Si", 0.6667, 0.6667, 0.1676], ["Si", 0.8333, 0.0, 0.1676], ["Si", 0.6667, 0.1667, 0.1676], ["Si", 0.8333, 0.5, 0.1676], ["Si", 0.0, 0.8333, 0.1676], ["Si", 0.0, 0.3333, 0.1676], ["C", 1.0, 0.5, 0.1815], ["C", 0.1667, 0.8333, 0.1815], ["C", 0.0, 0.0, 0.1815], ["C", 0.1667, 0.3333, 0.1815], ["C", 0.3333, 0.6667, 0.1815], ["C", 0.3333, 0.1667, 0.1815], ["C", 0.5, 0.5, 0.1815], ["C", 0.6667, 0.8333, 0.1815], ["C", 0.5, 1.0, 0.1815], ["C", 0.6667, 0.3333, 0.1815], ["C", 0.8333, 0.6667, 0.1815], ["C", 0.8333, 0.1667, 0.1815], ["Si", 1.0, 0.5, 0.2235], ["Si", 0.1667, 0.8333, 0.2235], ["Si", 0.0, 0.0, 0.2235], ["Si", 0.1667, 0.3333, 0.2235], ["Si", 0.3333, 0.6667, 0.2235], ["Si", 0.3333, 0.1667, 0.2235], ["Si", 0.5, 0.5, 0.2235], ["Si", 0.6667, 0.8333, 0.2235], ["Si", 0.5, 1.0, 0.2235], ["Si", 0.6667, 0.3333, 0.2235], ["Si", 0.8333, 0.6667, 0.2235], ["Si", 0.8333, 0.1667, 0.2235], ["C", 0.1667, 0.6667, 0.2375], ["C", 0.3333, 0.0, 0.2375], ["C", 0.1667, 0.1667, 0.2375], ["C", 0.3333, 0.5, 0.2375], ["C", 0.5, 0.8333, 0.2375], ["C", 0.5, 0.3333, 0.2375], ["C", 0.6667, 0.6667, 0.2375], ["C", 0.8333, 0.0, 0.2375], ["C", 0.6667, 0.1667, 0.2375], ["C", 0.8333, 0.5, 0.2375], ["C", 0.0, 0.8333, 0.2375], ["C", 0.0, 0.3333, 0.2375], ["H", 0.1667, 0.6667, 0.2612], ["H", 0.3333, 0.0, 0.2612], ["H", 0.1667, 0.1667, 0.2612], ["H", 0.3333, 0.5, 0.2612], ["H", 0.5, 0.8333, 0.2612], ["H", 0.5, 0.3333, 0.2612], ["H", 0.6667, 0.6667, 0.2612], ["H", 0.8333, 0.0, 0.2612], ["H", 0.6667, 0.1667, 0.2612], ["H", 0.8333, 0.5, 0.2612], ["H", 0.0, 0.8333, 0.2612], ["H", 0.0, 0.3333, 0.2612], ["O", 0.8294, 0.6864, 0.6446], ["O", 0.8165, 0.33, 0.6986], ["O", 0.1722, 0.1481, 0.9138], ["O", 0.3163, 0.7675, 0.7998], ["O", 0.8272, 0.1744, 0.9632], ["O", 0.8266, 0.0742, 0.8045], ["Ga", 0.6612, 0.6556, 0.6691], ["O", 0.7872, 0.4704, 0.9142], ["O", 0.2461, 0.9745, 0.831], ["O", 0.0006, 0.983, 0.9642], ["Ga", 0.7164, 0.9019, 0.8278], ["O", 0.7121, 0.1773, 0.9143], ["Ga", 0.3038, 0.3226, 0.9352], ["O", 0.1813, 0.2142, 0.753], ["O", 0.9705, 0.2632, 0.747], ["Ga", 0.3784, 0.9691, 0.8052], ["Ga", 0.1605, 0.1703, 0.6697], ["O", 0.6441, 0.8176, 0.6445], ["Ga", 0.9993, 0.4737, 0.8691], ["Ti", 0.0209, 0.8797, 0.8219], ["Ti", 0.1575, 0.9866, 0.9409], ["O", 0.6382, 0.9577, 0.6977], ["O", 0.4953, 0.6633, 0.6887], ["O", 0.1642, 0.9996, 0.6879], ["O", 0.3208, 0.5028, 0.9184], ["O", 0.0136, 0.4896, 0.6464], ["O", 0.1881, 0.3348, 0.6435], ["O", 0.4623, 0.077, 0.8763], ["O", 0.827, 0.9635, 0.75], ["Ga", 0.1761, 0.0391, 0.7598], ["O", 0.5008, 0.8101, 0.7511], ["O", 0.004, 0.49, 0.9624], ["O", 0.3239, 0.1518, 0.6455], ["O", 0.2183, 0.6923, 0.9137], ["O", 0.3535, 0.0491, 0.7667], ["O", 0.17, 0.495, 0.8516], ["Ti", 0.6832, 0.0262, 0.9365], ["Ga", 0.8875, 0.1848, 0.8388], ["Ga", 0.0466, 0.7884, 0.8886], ["O", 0.0453, 0.8754, 0.7412], ["O", 0.3057, 0.1573, 0.9627], ["O", 0.6355, 0.4938, 0.6958], ["Ga", 0.648, 0.3286, 0.6843], ["O", 0.1751, 0.8567, 0.9641], ["Ti", 0.9977, 0.6778, 0.7603], ["O", 0.3561, 0.7873, 0.8614], ["O", 0.1088, 0.2829, 0.8046], ["O", 0.1682, 0.5065, 0.694], ["Ga", 0.8326, 0.3188, 0.7405], ["Ga", 0.344, 0.0129, 0.6712], ["O", 0.0203, 0.7411, 0.7985], ["Ga", 0.5031, 0.1448, 0.7399], ["Ti", 0.2919, 0.399, 0.7798], ["Ti", 0.3733, 0.862, 0.8968], ["O", 0.1736, 0.7289, 0.7455], ["O", 0.4664, 0.4465, 0.7613], ["Ga", 0.8158, 0.8197, 0.9396], ["Ga", 0.9954, 0.0628, 0.8929], ["O", 0.8311, 0.8047, 0.692], ["O", 0.2912, 0.3355, 0.6962], ["Ga", 0.201, 0.3375, 0.8425], ["Ti", 0.2868, 0.0822, 0.8666], ["O", 0.9127, 0.4869, 0.7608], ["Ga", 0.3101, 0.6991, 0.7599], ["Ti", 0.3504, 0.6681, 0.8307], ["Ti", 0.6423, 0.4873, 0.9342], ["Ti", 0.1716, 0.5298, 0.9334], ["Ga", 0.3349, 0.4915, 0.6703], ["O", 0.5374, 0.7533, 0.8254], ["O", 0.534, 0.0083, 0.963], ["O", 0.8401, 0.8321, 0.8299], ["O", 0.7864, 0.6544, 0.7495], ["O", 0.1746, 0.3433, 0.9624], ["O", 0.3246, 0.6558, 0.6451], ["O", 0.1524, 0.8187, 0.6441], ["O", 0.6508, 0.662, 0.9199], ["O", 0.0142, 0.2016, 0.6904], ["O", 0.8298, 0.17, 0.6439], ["Ga", 0.9793, 0.1393, 0.7771], ["O", 0.3059, 0.2475, 0.8546], ["O", 0.811, 0.6638, 0.9639], ["O", 0.3308, 0.8291, 0.6872], ["O", 0.8313, 0.9855, 0.917], ["O", 0.6619, 0.3304, 0.645], ["O", 0.9796, 0.8443, 0.9195], ["O", 0.0216, 0.6894, 0.6908], ["O", 0.4836, 0.1519, 0.6989], ["O", 0.6379, 0.3392, 0.7432], ["O", 0.06, 0.0159, 0.7931], ["O", 0.4994, 0.5117, 0.6446], ["Ti", 0.8313, 0.3529, 0.934], ["O", 0.6631, 0.1244, 0.749], ["Ga", 0.9374, 0.3041, 0.6711], ["Ti", 0.6189, 0.4942, 0.7379], ["O", 0.684, 0.3529, 0.9631], ["O", 0.0017, 0.644, 0.8646], ["O", 0.479, 0.3546, 0.9188], ["O", 0.3382, 0.6601, 0.9635], ["O", 0.2485, 0.5038, 0.7558], ["Ga", 0.1365, 0.3242, 0.721], ["Ga", 0.6267, 0.1375, 0.8533], ["Ga", 0.4906, 0.6687, 0.9369], ["O", 0.0283, 0.2007, 0.8641], ["O", 0.3507, 0.4913, 0.8157], ["O", 0.0165, 0.0005, 0.6446], ["O", 0.2375, 0.9369, 0.9034], ["O", 0.4963, 0.5063, 0.9643], ["O", 0.6678, 0.837, 0.9636], ["Ga", 0.8648, 0.8353, 0.7318], ["O", 0.7204, 0.0273, 0.8576], ["O", 0.5578, 0.0991, 0.8155], ["Ti", 0.1568, 0.6531, 0.6752], ["O", 0.5184, 0.8484, 0.9163], ["Ti", 0.6594, 0.9587, 0.7375], ["Ti", 0.0033, 0.8338, 0.6718], ["Ti", 0.5054, 0.8322, 0.6723], ["O", 0.8307, 0.3142, 0.8511], ["O", 0.4806, 0.9816, 0.645], ["O", 0.0047, 0.4115, 0.9091], ["O", 0.0628, 0.9561, 0.8665]]}, "definitions": "The barrier for holes is the channel's valence edge less the insulator's, and that for electrons is the insulator's conduction edge less the channel's. By our own rule, the glass's valence edge passes over one filled level for every 20 anions, which in oxides usually puts it 0.2 to 0.7 eV under the highest, and with nitrogen can put it further. Its conduction edge passes over up to as many empty levels that are spread over fewer than ten atoms.", "run_times": ["r²SCAN and HSE06 on the channel's crystal (8 atoms): 8 s on 16 vCPUs (Intel Xeon).", "melt, quench and vibrations of the glass with PET-MAD, 6 runs (116 atoms): 2,229 to 3,043 s each on 4 vCPUs (AMD EPYC).", "r²SCAN relaxation of the glass in the DFT code, 6 runs (116 atoms): 221 to 448 s each on 16 vCPUs (AMD EPYC).", "levels of the glass in the DFT code, once with HSE06 and twice with dielectric-dependent PBE0, 6 runs (116 atoms): 527 to 951 s each on 16 vCPUs (AMD EPYC, Intel Xeon).", "melt and quench of the insulator on the channel with PET-MAD, 10 runs (288 atoms): 1,259 to 1,752 s each on 16 vCPUs (AMD EPYC).", "r²SCAN relaxation of the stack in the DFT code, 10 runs (384 atoms): 227 to 689 s each on 16 vCPUs (AMD EPYC, Intel Xeon)."]}